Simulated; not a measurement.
{"formula": "Tb3CuSnS7", "space_group": "P6_3", "property": "point defect", "of": {"defect": "Cu vacancy"}, "method": {"name": "HSE06 supercell at one k-point, with the atoms held where r²SCAN left them after a search in PBEsol, and corrected for its size", "program": "VASP 6.6.1, with our DFT code for the band gap and the permittivities, and pydefect 0.10.1 for the correction"}, "notes": ["Charges from +1 to −1 were calculated, in a supercell of 48 atoms whose images lie 9.8 Å apart. There, at one mean-value k-point, away from Γ, VASP relaxed nine defect structures with PBEsol, and then, with r²SCAN, the best at each charge that the defect held. A relaxation stops, often at its first step in the second functional, once it is predicted to gain under 4 meV more in the first or 8 meV in the second, and that gain is counted. One that runs out of steps may have up to 50 meV left. The size correction (after Kumagai and Oba) uses a static permittivity of 14.5 to 15.6 by axis.", "Only the nearest neighbours are listed, so longer bonds may be left out.", "The remaining notes are on the crystal's structure and ground state.", "Tb is calculated as trivalent, with its 4f electrons held in the core, so their moment and levels are left out. Its PAW file is pslibrary's, regenerated with an added f projector that was set by agreement with VASP.", "r²SCAN puts Cu's and Ag's filled d levels too high, so such a compound's gap is typically 0.6 to 1.1 eV too narrow, and can close.", "The ground state's values with spin–orbit coupling are our DFT code's without it, plus the changes that VASP finds in r²SCAN, since our DFT code can't add it with our PAW files that hold 4f electrons in the core."], "caution": "Some of these results are doubtful; see the notes after them.", "values": {"host_band_gap_eV": 2.56, "stable_charges": [1, -1], "transition_levels": [{"charges": "+1/-1", "above_valence_band_eV": 0.53, "below_conduction_band_eV": 2.03}]}, "structure": {"cell": {"a": 9.756, "c": 6.251}, "sites": [["Tb", "6c", 0.1522, 0.3601, 0], ["Cu", "2a", 0, 0, 0.1122], ["Sn", "2b", "1/3", "2/3", 0.4342], ["S", "2b", "1/3", "2/3", 0.815], ["S", "6c", 0.0829, 0.5615, 0.2555], ["S", "6c", 0.1152, 0.2604, 0.5802]], "relaxed_in": "r²SCAN", "starting_structure": "a calculated one from the Materials Project"}, "ground_state": {"method": "r²SCAN", "program": "our DFT code", "energy_above_hull_meV_per_atom": 1, "magnetic_order_without_4f_moments": "none"}, "notes_on_the_results": {"notes": ["VASP then ran HSE06 on three of the defect's structures and on the perfect cell, with the atoms held. Those are the states that were stable in r²SCAN or might become so, and the hybrid hasn't tested any other charge. The valence-band top is the perfect cell's highest level, moved by r²SCAN's step from its k-point to the true top, and the gap of 2.6 eV is HSE06's by our DFT code. These values leave out spin–orbit coupling, which hardly changes the ground state's gap. The 4f electrons of Tb are held in the core, so any band edge, level or trapping that they would bring is left out.", "As the Fermi level rises through the gap, the defect's charge goes from +1 to −1. (+1/−1) lies 0.53 eV above the valence-band top and 2.03 eV below the conduction-band bottom. It takes more than one electron at once (negative U), and there the charge 0 lies 0.35 eV higher.", "Counting from the valence-band top, the study from r²SCAN's energies, in the same gap, has (+1/−1) at 0.41 eV.", "At a charge of −1, its 3 nearest S (at first 2.21 Å away) move by under 0.05 Å on average. At a charge of +1, one S atom nearby moves 1.0 Å towards the site, and then has 1 S at 2.11 Å, while one other S atom moves 0.8 Å towards the site.", "HSE06 often makes so wide a gap too narrow, by a few tenths of an eV or, in the widest, by over 2 eV, so levels may lie further from one edge or both than is given, and one just inside the true gap may be missed."], "on_the_method": {"known_error": "This sort of defect wasn't checked systematically, but donors' levels deeper than 0.1 eV were 0.3 eV from measured ones on average, and anion vacancies' 0.5 eV."}}, "run_times": {"this_property": ["Our DFT code, r²SCAN single point (24 atoms, 36 k-points): 23 s on 4 vCPUs (AMD EPYC).", "Our DFT code, HSE06 single point with band energies (24 atoms, 36 k-points, bands at 1 k-point): 4.8 min on 16 vCPUs (AMD EPYC).", "Our DFT code, r²SCAN single point with band energies (24 atoms, 45 k-points, bands at 4 k-points): 35 s on 4 vCPUs (AMD EPYC).", "Our DFT code, r²SCAN DFPT Γ-point phonons, permittivity and Born charges with their ground state (24 atoms, 45 k-points, 288-point k-mesh for the field's response in a reduced basis): 32 min on 16 vCPUs (AMD EPYC).", "pydefect, finite-size charge corrections, 17 runs: 2 to 3 s each on 4 vCPUs (Intel Xeon), summing to 41 s.", "Its runs, timed or not, include those on the perfect crystal, and the semilocal search for the defect's structures."]}}